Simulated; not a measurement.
{"formula": "Cs3KAu2Sb2", "space_group": "Pm", "property": "refractive index and optical absorption", "method": {"name": "r²SCAN+rVV10 by independent particles, moved to HSE06's gap, without excitons, local fields, phonons or spin–orbit coupling", "program": "dft", "known_error": "In our tests on 54 crystals with direct gaps over 1.2 eV, it missed the refractive index measured below the gap by 3% on average, while Abbe numbers were about a quarter too high, and absorption near the edge was often only half the measured."}, "notes": ["If p, d or f levels of Au and Sb form a band edge, spin–orbit coupling mixes them, which can brighten a weak or forbidden transition, though not one that parity forbids, and can shrink the spread between polarisations.", "The onsets share the error of HSE06's gap. In our tests on 150 semiconductors to which it gave 1 to 4 eV, HSE06 missed the measured gap by 0.3 eV on average, and was up to about 1 eV too narrow in ionic ones.", "The remaining notes are on the crystal's structure and ground state.", "Without spin–orbit coupling, a narrow gap in r²SCAN+rVV10 of a compound of Sb, Te, Hg or Tl can be too wide as well as too narrow."], "caution": "Some of these results are doubtful; see the notes after them.", "values": {"refractive_index_at_long_wavelengths": 2.69, "electronic_permittivity": 7.22, "refractive_index_at_589_nm": 3.55, "refractive_index_at_589_nm_by_polarisation": {"at 24° from a": 2.65, "at 44° from c": 3.75, "along b": 4.08}, "birefringence_at_long_wavelengths": 0.494, "birefringence_at_589_nm": 1.431, "abbe_number": null, "onset_of_direct_absorption_at_1_per_μm_eV": 1.64, "onset_above_band_gap_eV": 0.12, "onset_of_direct_absorption_at_10_per_μm_eV": 2.16, "direct_absorption_at_589_nm_per_μm": 6.8, "efficiency_of_an_ideal_solar_cell_0.5_μm_thick_by_direct_absorption_percent": 26.4}, "structure": {"cell": {"a": 6.503, "b": 6.98, "c": 7.334, "beta": 110.34}, "sites": [["Cs", "1a", 0, 0, 0], ["Cs", "1a", 0.3583, 0, 0.6839], ["Cs", "1b", 0.0605, 0.5, 0.2926], ["K", "1b", 0.7158, 0.5, 0.6075], ["Au", "2c", 0.5257, 0.2517, 0.1564], ["Sb", "1a", 0.7572, 0, 0.4168], ["Sb", "1b", 0.3199, 0.5, 0.8789]], "relaxed_in": "r²SCAN+rVV10", "starting_structure": "a calculated one from the Open Quantum Materials Database"}, "ground_state": {"method": "r²SCAN+rVV10", "program": "dft", "energy_above_hull_meV_per_atom": 10, "magnetic_order": "none"}, "notes_on_the_results": {"notes": ["Every transition is moved up by 0.28 eV, which makes the least direct gap 1.54 eV, as in HSE06. The band gap in HSE06 is 1.51 eV, and without phonons nothing is absorbed between the two.", "The transition across r²SCAN+rVV10's least direct gap, at Γ, is weak: its Kane energy 2|p|²/m is 0.31 eV, as a mean over polarisations. The first transition at that point whose mean Kane energy is 1 eV or more lies 1.17 eV higher.", "Some polarisation reaches 1 per μm at 1.57 eV, and at 1.85 eV all of them do, a spread of 0.28 eV. The first polarisation lies at 27° from a and the last along b, 90° apart.", "Up to 9 eV, the mean ε₂, smoothed by 0.1 eV, has a peak of 13 at 3.0 eV.", "Light of 589 nm lies above the direct gap, so the index there is the real part of a complex one, which we haven't tested and which can change fast with the wavelength. The mean index rises by 0.8342 from 656 to 486 nm, for an Abbe number of 3.1, which doesn't count, since the crystal absorbs at or near those wavelengths.", "Sunlight (AM1.5G) offers 28.6 mA/cm² above the band gap of 1.51 eV, of which a film 500 nm thick on a mirror, with no reflection at its front, absorbs 23.7. With only the radiative loss of a perfect absorber with that gap, a film's efficiency would be 26.4%.", "Spin–orbit coupling, which is left out, narrows the least direct gap by 0.05 eV, and may move the onsets by as much.", "The remaining notes are on the crystal's structure and ground state.", "The crystal's relaxation moved far from the starting structure."]}, "run_times": {"this_property": ["HSE06 single point with band energies (8 atoms, 48 k-points, bands at 5 k-points): 40 s on 16 vCPUs (Intel Xeon).", "r²SCAN+rVV10 single point with independent-particle optics (8 atoms, 60 k-points, 105 bands, k·p interpolation between the k-points): 72 s on 4 vCPUs (Intel Xeon).", "r²SCAN+rVV10 single point with independent-particle optics (8 atoms, 60 k-points, 1 k-point for the optics, 15 empty bands): 48 s on 4 vCPUs (Intel Xeon).", "Together these used 19 vCPU-minutes."]}}